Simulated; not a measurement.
{"formula": "Na4In3AlS8", "space_group": "R-3m", "property": "refractive index and optical absorption", "method": {"name": "r²SCAN by independent particles, moved to HSE06's gap, without excitons, local fields, phonons or spin–orbit coupling", "program": "dft", "known_error": "In our tests on 54 crystals with direct gaps over 1.2 eV, it missed the refractive index measured below the gap by 3% on average, while Abbe numbers were about a quarter too high, and absorption near the edge was often only half the measured."}, "notes": ["The onsets share the error of HSE06's gap. In our tests on 150 semiconductors to which it gave 1 to 4 eV, HSE06 missed the measured gap by 0.3 eV on average, and was up to about 1 eV too narrow in ionic ones.", "The remaining notes are on the crystal's structure and ground state.", "The gap in r²SCAN is typically 20 to 30% too narrow, by our tests."], "values": {"refractive_index_at_long_wavelengths": 2.31, "electronic_permittivity": 5.35, "refractive_index_at_589_nm": 2.42, "refractive_index_at_589_nm_by_polarisation": {"across c": 2.46, "along c": 2.33}, "birefringence_at_long_wavelengths": 0.111, "birefringence_at_589_nm": 0.137, "abbe_number": 17, "onset_of_direct_absorption_at_1_per_μm_eV": 3.44, "onset_above_band_gap_eV": 0.7, "onset_of_direct_absorption_at_10_per_μm_eV": 4.2, "direct_absorption_at_589_nm_per_μm": 0, "efficiency_of_an_ideal_solar_cell_0.5_μm_thick_by_direct_absorption_percent": 1.6}, "structure": {"cell": {"a": 7.523, "c": 19.838}, "sites": [["Na", "3a", 0, 0, 0], ["Na", "9e", 0.5, 0, 0], ["In", "9d", 0.5, 0, 0.5], ["Al", "3b", 0, 0, 0.5], ["S", "6c", 0, 0, 0.2403], ["S", "18h", 0.1583, 0.8417, 0.5711]], "relaxed_in": "r²SCAN", "starting_structure": "a calculated one from the Alexandria database"}, "ground_state": {"method": "r²SCAN", "program": "dft", "energy_above_hull_meV_per_atom": 26, "magnetic_order": "none"}, "notes_on_the_results": {"notes": ["Every transition is moved up by 0.51 eV, which makes the least direct gap 2.88 eV, as in HSE06. The band gap in HSE06 is 2.73 eV, and without phonons nothing is absorbed between the two. The calculated cell is nearly 4 copies of a smaller one, whose bands it folds together, so the least direct gap here may be an indirect gap of that smaller cell.", "The transition across r²SCAN's least direct gap, at Γ in this cell's folded zone, is forbidden or nearly so: its Kane energy 2|p|²/m is under 0.01 eV. The first transition at that point whose mean Kane energy is 1 eV or more lies 0.62 eV higher.", "Direct absorption that is under 1 per μm, but can still matter in a thick piece, begins at the least direct gap of 2.88 eV.", "Some polarisation reaches 1 per μm at 3.38 eV, and at 3.61 eV all of them do, a spread of 0.23 eV. By axis, it is first reached at 3.38 eV across c and 3.61 eV along c.", "Up to 10 eV, the mean ε₂, smoothed by 0.1 eV, has peaks of 8.4 at 5.4 eV, 9.3 at 7.0 eV and 9.0 at 8.4 eV.", "Sunlight (AM1.5G) offers 3.7 mA/cm² above the band gap of 2.73 eV, of which a film 500 nm thick on a mirror, with no reflection at its front, absorbs 0.7 by direct transitions. With only the radiative loss of a perfect absorber with that gap, a film's efficiency would be 1.6%."]}, "run_times": {"this_property": ["HSE06 single point with band energies (16 atoms, 3×3×3 k-mesh, bands at 4 k-points): 14 s on 16 vCPUs (Intel Xeon).", "r²SCAN single point with independent-particle optics (16 atoms, 4×4×4 k-mesh, 126 bands, k·p interpolation between the k-points): 73 s on 4 vCPUs (Intel Xeon).", "r²SCAN single point with independent-particle optics (16 atoms, 4×4×4 k-mesh, 1 k-point for the optics, 26 empty bands): 18 s on 4 vCPUs (Intel Xeon).", "Together these used 9.8 vCPU-minutes."]}}